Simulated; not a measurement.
{"formula": "Pb2Pt3O8", "space_group": "C2/m", "property": "one free layer's structure and bands, and the energy to peel it off the crystal", "method": {"name": "r²SCAN+rVV10, with HSE06 for the gap that is marked so", "program": "dft", "known_error": "In our tests its exfoliation energies lay within the wide scatter of measurements for three crystals and 35% under the one measurement for a fourth, the gaps of 11 monolayers were on average a fifth narrower than tunnelling spectra give on a substrate (which itself narrows them), and the ionisation energies of three dichalcogenides were within 0.15 eV of the usual values on a substrate, so that with the narrow gaps their affinities came out 0.4 to 0.6 eV too large, while wide-gap BN's ionisation energy was 1.5 eV too small. Those tests were all without HSE06."}, "notes": ["Here k is in the reciprocal vectors of the layer's cell.", "The layer's other figures leave out spin–orbit coupling.", "The layer was relaxed with about 14 Å of vacuum between its images, keeping its symmetry, and wasn't tested for distortions or unstable vibrations. Its cell is converged to about 0.3% by its stress, with any steps made between relaxations in fixed cells.", "The space group and the ground state are the bulk crystal's, as are the sizes of the errors in the later notes, though their warnings about the method hold for the layer too."], "caution": "Some of these results are doubtful; see the notes after them.", "values": {"exfoliation_energy_meV_per_Å2": 35.4, "exfoliation_energy_meV_per_atom": 91, "exfoliation_energy_without_relaxing_the_layer_meV_per_Å2": 43.1, "layer_band_gap_eV": 1.91, "layer_gap_is_direct": null, "layer_least_direct_gap_eV": 1.92, "layer_least_direct_gap_at": "a point near k = (0.23, 0.5)", "layer_band_gap_hse06_eV": 3.23, "layer_band_gap_with_spin_orbit_eV": 1.86, "layer_ionisation_energy_eV": 4.7, "layer_electron_affinity_eV": 2.78, "layer_magnetic_order": "none", "layer_thickness_between_outermost_nuclei_Å": 4.38, "layer_strain_when_freed_percent": {"least": -1.3, "greatest": -1.0}, "layer_spacing_in_the_crystal_Å": 5.63, "shortest_contact_between_layers_Å": 2.8}, "structure": {"free_layer": {"layer_group_in_its_standard_setting": "p2/m11", "cell": {"a": 5.297, "b": 6.157, "gamma": 90.0}, "columns": ["element", "x", "y", "height_Å"], "atoms": [["Pb", 0.495, 0.5, -2.189], ["Pb", 0.505, 0.5, 2.189], ["Pt", 0.0, 0.2505, 0.0], ["Pt", 0.0, 0.7495, 0.0], ["Pt", 0.5, 0.0, 0.0], ["O", 0.865, 0.5, -1.075], ["O", 0.3205, 0.2308, -1.058], ["O", 0.3205, 0.7692, -1.058], ["O", 0.834, 0.0, -0.998], ["O", 0.166, 0.0, 0.998], ["O", 0.6795, 0.2308, 1.058], ["O", 0.6795, 0.7692, 1.058], ["O", 0.135, 0.5, 1.075]], "relaxed_in": "r²SCAN+rVV10"}, "bulk_crystal": {"cell": {"a": 12.018, "b": 6.216, "c": 5.368, "beta": 110.53}, "sites": [["Pb", "4i", 0.2983, 0, 0.8424], ["Pt", "2a", 0, 0, 0], ["Pt", "4h", 0, 0.2513, 0.5], ["O", "4i", 0.0877, 0, 0.4011], ["O", "4i", 0.4063, 0, 0.5577], ["O", "8j", 0.0951, 0.227, 0.8922]], "relaxed_in": "r²SCAN+rVV10", "starting_structure": "a calculated one from the Open Quantum Materials Database"}}, "ground_state": {"method": "r²SCAN+rVV10", "program": "dft", "energy_above_hull_meV_per_atom": 59, "magnetic_order": "none"}, "notes_on_the_results": {"notes": ["The layer's gap comes out indirect, with its valence top at a point near k = (0.16, 0.5) and its conduction bottom at a point near k = (0.25, 0.5), but by under 0.1 eV, too little for the method to settle.", "In HSE06, by the DFT code, at the same positions and without spin–orbit coupling, the layer's gap is 3.23 eV, direct or nearly so. The crystal's gap in HSE06 is 2.05 eV.", "In the DFT code's r²SCAN+rVV10, the layer's gap is 1.86 eV with spin–orbit coupling and 1.91 eV without.", "The shortest contact between the crystal's layers is Pb–O, which may be partly a chemical bond, unlike those in the van der Waals crystals of our tests.", "The longer bonds between the layers would make the crystal count as three-dimensional if all were about 0.1 Å shorter, so calling it layered says little about how firmly the layers hold.", "The remaining notes are on the crystal's structure and ground state.", "In our tests on compounds of Rh, Ir, Pd, Pt or Au with oxygen or a halogen, so narrow a gap in r²SCAN+rVV10 was typically 45 to 65% narrower than HSE06's, which may itself be too wide."]}, "run_times": {"this_property": ["r²SCAN+rVV10 single point, 8 runs (13 atoms): from 9 s to 30 s (both of those: 100 k-points) on 4 vCPUs, summing to 2.9 min.", "r²SCAN+rVV10 single point (13 atoms, 100 k-points): 5 s on 16 vCPUs (AMD EPYC).", "r²SCAN+rVV10 relaxation in a fixed cell, 4 runs (13 atoms, 20 k-points, cell with vacuum): from 7 s (6 steps) to 14 s (5 steps) on 16 vCPUs, summing to 41 s.", "r²SCAN+rVV10 single point with band energies, 6 runs (13 atoms, cell with vacuum): from 9 s (16 k-points, bands at 57 k-points) to 19 s (16 k-points, bands at 30 k-points) on 16 vCPUs, summing to 79 s.", "HSE06 single point with band energies (13 atoms, 18 k-points, bands at 6 k-points): 28 s on 32 vCPUs (Intel Xeon).", "HSE06 single point with band energies (13 atoms, 96 k-points, bands at 5 k-points): 50 s on 16 vCPUs (Intel Xeon).", "r²SCAN+rVV10+SOC single point with band energies (13 atoms, 12 k-points, bands at 15 k-points, cell with vacuum): 18 s on 16 vCPUs (AMD EPYC).", "Together these used 78 vCPU-minutes."]}}